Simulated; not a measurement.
{"formula": "Rb8Au2O3", "space_group": "C2/m", "property": "band gap", "method": {"name": "HSE06, without phonons or spin–orbit coupling, but for the values that name the coupling", "program": "dft", "known_error": "In our tests on 150 semiconductors to which it gave 1 to 4 eV, HSE06 missed the measured gap by 0.3 eV on average, and was up to about 1 eV too narrow in ionic ones."}, "notes": ["The change that spin–orbit coupling makes to the gap is from HSE06 made self-consistent with it.", "Coordinates of k are in the reciprocal axes of the conventional cell."], "structure": {"cell": {"a": 16.044, "b": 8.379, "c": 7.141, "beta": 108.56}, "sites": [["Rb", "4i", 0.0922, 0, 0.3997], ["Rb", "4i", 0.3878, 0, 0.4978], ["Rb", "8j", 0.0948, 0.2184, 0.8847], ["Au", "4i", 0.2718, 0, 0.8329], ["O", "2a", 0, 0, 0], ["O", "4h", 0, 0.259, 0.5]], "relaxed_in": "r²SCAN+rVV10", "starting_structure": "a calculated one from the Alexandria database"}, "values": {"band_gap_eV": 1.79, "gap_type": "indirect", "valence_top_at": "zone-boundary point k = (0.5, 0.5, 0)", "conduction_bottom_at": "zone-boundary point k = (1, 0, 0)", "least_direct_gap_eV": 1.83, "least_direct_gap_at": "zone-boundary point k = (1, 0, 0)", "band_gap_with_spin_orbit_eV": 1.76, "least_direct_gap_with_spin_orbit_eV": 1.8}, "ground_state": {"method": "r²SCAN+rVV10", "program": "dft", "energy_above_hull_meV_per_atom": 51, "band_gap_eV": 0.94, "band_gap_with_spin_orbit_eV": 0.9, "magnetic_order": "none"}, "run_times": {"this_property": ["HSE06 single point with band energies (13 atoms, 48 k-points, bands at 6 k-points): 33 s on 32 vCPUs (Intel Xeon).", "HSE06 single point with band energies (13 atoms, 8 k-points, bands at 1 k-point): 16 s on 16 vCPUs (Intel Xeon).", "HSE06+SOC single point with band energies (13 atoms, 8 k-points, bands at 1 k-point): 98 s on 16 vCPUs (Intel Xeon).", "Together these used 48 vCPU-minutes."]}}